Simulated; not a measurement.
{"formula": "GdPdZn", "space_group": "P-62m", "property": "altermagnetism and spin splitting", "method": {"name": "r²SCAN", "program": "dft", "known_error": "Its classing of a given order agreed with a second analysis for all 137 antiferromagnets in our tests, so it is as sure as the calculated order and structure."}, "notes": ["The remaining notes are on the crystal's structure and ground state.", "A real form can lie above another if it is made at high pressure or temperature. DFT can also misrank two forms, as r²SCAN puts rutile above anatase, and hcp Co above bcc.", "A non-collinear magnetic order, of which none was calculated, may be lower.", "r²SCAN can choose the wrong magnetic order in a metal."], "caution": "The crystal's structure or ground state is in some doubt; see the notes after the results.", "values": {"is_altermagnet": false, "largest_spin_moment_within_a_sphere_μB": 7.11}, "structure": {"cell": {"a": 7.306, "c": 3.866}, "sites": [["Gd", "3f", 0.4068, 0, 0], ["Pd", "1a", 0, 0, 0], ["Pd", "2d", "1/3", "2/3", 0.5], ["Zn", "3g", 0.753, 0, 0.5]], "relaxed_in": "r²SCAN", "starting_structure": "a calculated one from the Materials Project"}, "ground_state": {"method": "r²SCAN", "program": "dft", "energy_above_hull_meV_per_atom": 10, "magnetic_order": "antiferromagnetic"}, "notes_on_the_results": {"notes": ["In the calculated order, spins are opposed in 2/3 of the Gd–Gd pairs at 3.84 Å and in all at 3.87 Å. The real crystal's pattern can be another.", "It isn't an altermagnet, since a translation takes one spin's atoms to the other's, which makes the two spins' bands the same at every k-point. None of the orders that were searched is one.", "The remaining notes are on the crystal's structure and ground state.", "The crystal lies 10 meV per atom above another structure of this formula, one built by analogy with a form of CePdZn, in space group Pnma."]}}